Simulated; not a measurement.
{"formula": "WMo2Te2Se4", "space_group": "P3m1", "property": "Seebeck coefficient against doping and temperature", "of": {"carriers": "holes"}, "method": {"name": "Boltzmann equation at a constant relaxation time, on r²SCAN's bands with spin–orbit coupling and without rVV10", "program": "The DFT code and BoltzTraP2 26.3.1", "known_error": "In our tests on 18 doped crystals with gaps under 1 eV in r²SCAN, it missed 76 measured coefficients by 24 μV/K in the median, and nine in ten by under 100. Our checks add no k-points between the lines that a note describes, so a value can occasionally be off by several times what they show, above all where many bands cross near an edge, as in a supercell."}, "notes": ["The undoped values hang on the gap, and the coefficient above all on the assumption that electrons and holes have the same relaxation time. At 300 K they hold only for a perfect crystal, since a real one's defects can outnumber so few carriers.", "Each mass is that of one parabolic band with as many holes and the same conductivity or Seebeck coefficient. Those are of the holes alone, and count the undoped crystal's own among them.", "While one sign of carrier conducts, the coefficient depends on how the relaxation time changes with energy, and not on its length. The second set of values has scattering in proportion to the density of states, which in doped crystals missed measurements by more, nearly always falling short, and sometimes had the wrong sign.", "The highest power factor is sought among the dopings of 10¹⁷ to 10²¹ per cm³ that give the coefficient the carriers' own sign, and leave the Fermi level within 0.5 eV of the gap.", "Doping only moves the Fermi level in the static crystal's bands, which is crude at 10²¹ per cm³. Phonon drag and polarons are left out, and whether the crystal can be so doped or so heated isn't calculated.", "The remaining notes are on the crystal's structure and ground state.", "Without spin–orbit coupling, a narrow gap in r²SCAN+rVV10 of a compound of Sb, Te, Hg or Tl can be too wide as well as too narrow."], "caution": "Some of these results are doubtful; see the notes after them.", "structure": {"cell": {"a": 3.375, "c": 20.874}, "sites": [["W", "1a", 0, 0, 0], ["Mo", "1a", 0, 0, 0.3411], ["Mo", "1b", "1/3", "2/3", 0.67], ["Te", "1a", 0, 0, 0.5809], ["Te", "1a", 0, 0, 0.759], ["Se", "1b", "1/3", "2/3", 0.0785], ["Se", "1b", "1/3", "2/3", 0.2628], ["Se", "1b", "1/3", "2/3", 0.4194], ["Se", "1b", "1/3", "2/3", 0.9214]], "relaxed_in": "r²SCAN+rVV10", "starting_structure": "a calculated one from the Alexandria database"}, "values": {"net_doping_per_cm3": [1e+18, 1e+19, 1e+20, 1e+21], "seebeck_coefficient_microvolt_per_K": {"300 K": [600, 403, 210, 40], "600 K": [195, 458, 273, 90], "900 K": [-122, 82, 302, 131]}, "seebeck_coefficient_with_scattering_by_density_of_states_microvolt_per_K": {"300 K": [532, 336, 158, 9], "600 K": [-189, 384, 228, 53], "900 K": [-283, -177, 233, 94]}, "seebeck_coefficient_by_axis_microvolt_per_K": {"a": {"300 K": [600, 403, 210, 40], "600 K": [196, 458, 273, 90], "900 K": [-118, 86, 303, 131]}, "c": {"300 K": [null, null, null, null], "600 K": [null, null, null, null], "900 K": [-666, null, null, null]}}, "conductivity_over_relaxation_time_1e18_per_ohm_m_s": {"300 K": [0.022, 0.22, 2.2, 14], "600 K": [0.036, 0.18, 1.7, 12], "900 K": [0.34, 0.33, 1.4, 11]}, "conductivity_over_relaxation_time_by_axis_1e18_per_ohm_m_s": {"a": {"300 K": [0.034, 0.34, 3.3, 22], "600 K": [0.054, 0.27, 2.5, 18], "900 K": [0.51, 0.5, 2.0, 16]}, "c": {"300 K": [null, null, null, null], "600 K": [0.00012, null, null, null], "900 K": [0.0085, null, null, null]}}, "undoped_seebeck_coefficient_microvolt_per_K": {"300 K": -244, "600 K": -163, "900 K": -144}, "undoped_seebeck_coefficient_with_scattering_by_density_of_states_microvolt_per_K": {"300 K": -674, "600 K": -410, "900 K": -290}, "undoped_seebeck_coefficient_by_axis_microvolt_per_K": {"a": {"300 K": -244, "600 K": -162, "900 K": -140}, "c": {"300 K": null, "600 K": -927, "900 K": -664}}, "undoped_conductivity_over_relaxation_time_1e18_per_ohm_m_s": {"300 K": 6.8e-05, "600 K": 0.036, "900 K": 0.35}, "undoped_conductivity_over_relaxation_time_by_axis_1e18_per_ohm_m_s": {"a": {"300 K": 0.0001, "600 K": 0.054, "900 K": 0.52}, "c": {"300 K": 1.2e-08, "600 K": 0.00022, "900 K": 0.009}}, "undoped_carriers_of_each_sign_per_cm3": {"300 K": 1100000000000000.0, "600 K": 7.1e+17, "900 K": 8.2e+18}, "fermi_level_below_the_valence_band_top_eV": {"300 K": [-0.11, -0.05, 0.01, 0.14], "600 K": [-0.27, -0.17, -0.05, 0.12], "900 K": [-0.32, -0.28, -0.12, 0.09]}, "conductivity_mass_in_electron_masses": {"300 K": [1.3, 1.3, 1.3, 2.0], "600 K": [1.6, 1.6, 1.7, 2.3], "900 K": [2.1, 2.1, 2.1, 2.6]}, "seebeck_mass_in_electron_masses": {"300 K": [2.3, 2.3, 2.3, 1.4], "600 K": [1.9, 1.9, 1.9, 1.6], "900 K": [1.8, 1.8, 1.8, 1.7]}, "highest_power_factor_over_relaxation_time_1e10_W_per_m_K2_s": {"300 K": 10, "600 K": 16, "900 K": 20}, "doping_at_that_power_factor_per_cm3": {"300 K": 2e+20, "600 K": 3e+20, "900 K": 5e+20}, "seebeck_coefficient_at_that_power_factor_microvolt_per_K": {"300 K": 173, "600 K": 183, "900 K": 179}, "gap_of_these_bands_eV": 0.56}, "ground_state": {"method": "r²SCAN+rVV10", "program": "dft", "energy_above_hull_meV_per_atom": 39, "magnetic_order": "none"}, "notes_on_the_results": {"notes": ["The undoped crystal's own electrons and holes change the coefficient by 10 μV/K or more up to 10¹⁹ per cm³ at 600 K and up to 10²⁰ at 900 K, and the second set's often at heavier doping and lower temperature too. Those values, of which some even have their sign reversed, hang on the gap, and on giving electrons and holes the same relaxation time. r²SCAN usually makes a gap too narrow. HSE06 gives these bands a gap of 0.69 eV.", "The bands have a gap of 0.56 eV, against a gap of 0.62 eV without spin–orbit coupling.", "The sums count the calculated bands' states within 1.2 eV of the band edges, with BoltzTraP2's limit on the Fermi function's argument (fd._FD_XMAX) set to 60. For the second set, our script finds the mean squared velocity at each energy in bins of 0.005 meV, on up to eight randomly shifted k-meshes.", "BoltzTraP2 interpolated the bands from 440 k-points that symmetry leaves distinct, and misses further points near the edges by about 3 meV. The crystal's lattice planes lie up to 20.9 Å apart, so each k-point near a band edge was put on a line of 16 across the zone, at right angles to those planes. As a check, the sums were repeated with lines of half as many, and with a Fourier series that is smoother from one line to the next, each time with other random shifts. That changes the given tables of Seebeck coefficients and conductivities by 5% or less, with a coefficient's size taken as at least 86 μV/K and at most 500. Any that it changes by over 5%, or doesn't give, is null, as is an axis's coefficient wherever its conductivity is. So is any mass or power factor that rests on one, or itself changes by over 10%, or whose best doping isn't settled.", "The values without an axis are for grains of all orientations side by side. It can conduct under 5% as well along c as it does at best, so the coefficient there is of little use, and a few carriers of the other sign can set it."]}, "run_times": {"this_property": ["r²SCAN single point, 2 runs (9 atoms): 13 s (98 k-points) and 21 s (242 k-points) on 4 vCPUs (AMD EPYC).", "r²SCAN single point with band energies, 2 runs (9 atoms, 144 k-points): 22 s (bands at 25 k-points) and 40 s (bands at 102 k-points) on 4 vCPUs (AMD EPYC).", "r²SCAN+SOC single point with band energies, 3 runs (9 atoms, 144 k-points): from 28 s (bands at 74 k-points) to 34 s (bands at 32 k-points) on 16 vCPUs, summing to 91 s.", "r²SCAN+SOC single point with band energies, 2 runs (9 atoms, 144 k-points, bands at 163 k-points): 5.2 to 5.8 min each on 4 vCPUs (Intel Xeon).", "BoltzTraP2, band interpolation and Boltzmann transport, 3 runs (9 atoms, 20 bands): from 25 s (224 irreducible k-points) to 61 s (440 irreducible k-points) on 4 vCPUs (AMD EPYC), summing to 2.4 min.", "Together these used 84 vCPU-minutes."]}}